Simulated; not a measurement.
{"material": "amorphous C₆₁Si₂₆N₁₃ at 2.732 g/cm³", "nominal_atomic_percent": {"C": 61.0, "N": 13.0, "Si": 26.0}, "how_its_cells_were_made": "Learned potentials (NEPs) cooled 6 melts of about 100 atoms (starting temperature 4300 to 4500 K) at 9.7 to 38 K/ps, at the stated density. Of several coolings of each, the amorphous one of lowest energy was annealed by the learned potential PET-MAD. The amorphous ones were 5 from NEP89. VASP, in r²SCAN+rVV10 without spin, then relaxed each glass's atoms at 0 K. Springs hindered gas molecules from forming while it was hot. The density is an input. So fast a quench leaves far more dangling bonds than a real film has, and the composition may really crystallise or unmix.", "remarks": ["Some of these results are doubtful; see the notes after them."], "cell": "Number 2 of 5. One cell's values scatter about the glass's.", "atoms_in_the_cell": {"C": 60, "N": 12, "Si": 26}, "structure": {"method": "A learned potential's quench, last relaxed in r²SCAN+rVV10 by our DFT code.", "cubic_cell_side_angstrom": 9.946, "positions_angstrom": {"C": [[7.81, 9.34, 7.74], [0.08, 6.07, 6.17], [9.55, 6.73, 0.58], [6.4, 1.42, 5.12], [0.48, 5.04, 5.17], [7.65, 7.89, 1.11], [9.15, 7.53, 9.44], [8.66, 7.35, 3.14], [7.48, 8.0, 3.74], [5.56, 2.41, 7.13], [4.03, 9.41, 5.69], [5.35, 1.52, 6.12], [7.4, 8.11, 5.13], [8.08, 2.42, 6.74], [6.14, 4.0, 3.75], [0.95, 3.93, 8.33], [5.51, 8.85, 0.72], [5.28, 9.04, 3.66], [6.15, 8.19, 5.76], [0.01, 6.16, 7.61], [5.16, 8.85, 5.02], [9.45, 7.03, 5.4], [5.77, 8.92, 9.19], [6.51, 4.57, 0.73], [6.46, 8.41, 1.62], [9.33, 3.91, 5.05], [6.39, 6.04, 6.79], [8.67, 8.11, 5.88], [6.82, 4.12, 8.31], [6.46, 5.44, 8.09], [0.69, 3.51, 6.91], [0.39, 5.29, 8.65], [4.35, 9.71, 1.05], [8.74, 0.89, 4.77], [5.94, 7.35, 6.94], [9.56, 6.82, 4.02], [7.21, 8.93, 8.93], [7.6, 2.18, 2.23], [0.61, 5.77, 3.74], [8.67, 7.18, 1.72], [3.01, 1.22, 7.13], [9.02, 1.45, 9.66], [1.45, 2.91, 4.63], [6.78, 3.26, 7.08], [6.37, 8.45, 3.02], [0.32, 4.33, 0.98], [8.62, 8.25, 7.29], [0.17, 5.53, 0.11], [5.35, 7.56, 8.34], [5.7, 5.73, 0.41], [1.54, 4.16, 5.69], [9.31, 7.33, 8.08], [0.39, 0.53, 7.17], [7.72, 1.56, 5.52], [9.23, 3.35, 6.32], [7.98, 8.2, 9.77], [6.97, 3.7, 9.65], [4.12, 0.7, 6.23], [0.05, 3.09, 3.88], [5.86, 6.27, 9.07]], "N": [[2.37, 8.28, 7.55], [3.62, 5.76, 2.74], [2.74, 6.83, 5.13], [2.19, 8.24, 2.5], [4.39, 4.65, 5.39], [0.3, 0.49, 2.35], [3.14, 4.46, 0.39], [1.32, 9.23, 4.87], [1.65, 9.64, 9.86], [2.9, 0.95, 3.18], [3.18, 7.18, 0.15], [3.2, 5.64, 7.72]], "Si": [[1.87, 9.84, 8.08], [8.7, 1.0, 7.86], [1.4, 1.87, 6.3], [2.55, 8.37, 5.81], [2.79, 8.67, 0.9], [0.26, 2.91, 9.74], [9.79, 9.72, 5.6], [9.65, 4.49, 2.7], [6.15, 4.55, 5.61], [5.18, 0.79, 9.63], [2.3, 6.69, 3.43], [6.13, 2.04, 3.4], [0.46, 0.67, 0.66], [2.74, 2.67, 3.34], [4.35, 4.39, 3.67], [7.34, 4.11, 2.38], [3.45, 7.2, 8.38], [3.94, 5.87, 1.04], [4.07, 2.33, 8.22], [9.1, 1.57, 3.19], [2.0, 3.53, 1.29], [4.48, 0.46, 2.74], [3.01, 5.34, 6.03], [1.64, 9.7, 3.26], [7.31, 1.95, 0.4], [2.84, 4.23, 8.66]]}}, "density": {"method": "It's an input.", "g_per_cm3": 2.73}, "pressure": {"method": "The static pressure at that density, in r²SCAN+rVV10 by our DFT code.", "known_error": "It was within 1.5 GPa of VASP's in 19 films. It depends on the quench, and isn't a prediction of a deposited film's stress.", "gpa": 3.3}, "thermal_conductivity": {"method": "Calculated by the harmonic theory of Allen and Feldman, in r²SCAN+rVV10 without spin, by our plane-wave PAW DFT code. That relaxed the cell's atoms again at its volume, to 0.003 eV/Å, and found its force constants by perturbation theory, at 500 eV and the k-point (¼, ¼, ¼). They were interpolated to 4×4×4 wavevectors. The long-ranged forces of the Born charges are left out in this cell, and the levels there are smeared by 0.05 eV. A mode's diffusivity sums its couplings to the others by the heat flux, and we gave that sum's delta function a Gaussian's standard deviation of 2.2 meV, which is four spacings of the lower half of the modes. The modes have Bose–Einstein statistics, and the structure is frozen at every temperature. Anharmonicity, the long free paths of sound waves, any electrons' heat and a film's interfaces are left out.", "known_error": "It failed its check, and can read far too low. For 17 films of silicon nitride, silicon and carbon at room temperature, it gave a median 0.7 of the measured value, and 0.4 to 1.0 for eight in ten. It told them apart no better than one constant does. Hydrogenated silicon came out at a third of the measured value, and a bulk diamond-like carbon at under a tenth. Three carbon films read 0.8 to 1.5 at room temperature, and 0.4 to 0.9 at 100 K.", "cautions": ["Some of these results are doubtful; see the notes after them."], "at_300_k_w_per_m_k": 1.45, "along_x_y_and_z_at_300_k_w_per_m_k": [1.11, 1.18, 2.07], "by_temperature_w_per_m_k": {"100 K": 0.509, "150 K": 0.842, "200 K": 1.1, "250 K": 1.3, "300 K": 1.45, "400 K": 1.65, "500 K": 1.78, "600 K": 1.85}, "notes_on_the_results": {"cautions": ["In this cell, halving or doubling the Gaussian changes the value at 100 K by 21%.", "Its response to a field was very uneven, or off by over 10% by the program's estimate, so it was run again without the field."]}}, "notes_on_the_results": {"remarks": ["1 of the 6 melts ended with crystallites or stacked layers, and is left out."]}, "run_times": ["r²SCAN+rVV10 relaxation, perturbation theory with a field and Allen–Feldman sums in our DFT code (98 atoms): 612 s on 16 vCPUs (AMD EPYC).", "r²SCAN+rVV10 relaxation, perturbation theory and Allen–Feldman sums in our DFT code (98 atoms): 367 s on 16 vCPUs (AMD EPYC)."]}